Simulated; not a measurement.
{"series": "Core levels of the products of the adsorption of compounds of Al on Si(100)-(2×1), with one H on each dimer atom", "what_changes": "the ligands", "about": "These values are gathered from the members' own records, and the series may have further members that aren't given here. A pair of members is compared in the methods that have both. The methods disagree on it if two put it in opposite orders, each by more than any stated margin, and it's otherwise too close to tell if one is within that margin. Signs are counted likewise. A percentage is null where the mean size is within the margin. Agreement between methods doesn't show that they're right.", "quantities": [{"quantity": "Al 2p3/2 binding energy from the clean face's vacuum level, in eV", "methods_and_checks": ["Plane-wave PAW DFT in VASP 6.6.1, as the difference of total energies with and without a core hole, corrected on a surface for the hole's periodic images. Each functional takes the same structure, which r²SCAN+rVV10 in our DFT code relaxed, mostly from a learned potential's proposal. Each element's binding energies are tied to one measured line, so the functionals' agreement on their size shows little, and it's their changes between members that test them. The runs have a frozen core, and on our test molecules r²SCAN's 2p shifts of Al, Si, P and S were on average 6 to 7% larger than all-electron PySCF's, by up to 0.6 eV, and some metals' were off by as large a share or more. A small shift whose initial- and final-state parts nearly cancel can be off by a larger one. A member with unlike atoms of an element gives the sort that its note names. Unless the quantity names an element, that atom can be of another element from one member to the next, as the one that binds comes first. Outside metals each face has its own zero, its vacuum level, so a change of binding energy between faces includes that of their potentials, and spectra wouldn't show it as it stands. Members can differ in their site and coverage, and their own records have the known errors."], "members": [{"member": "AlHMe2", "note": "2p3/2 of Al in C2H7Al, bonded to H and 2 C, and to Si of the surface; its sort is unchecked against measurements", "r²SCAN": 77.59, "HSE06": 77.56, "PBEsol": 77.54}, {"member": "AlMe2(OiPr)", "note": "2p3/2 of Al in C5H13AlO, bonded to O and 2 C, and to Si of the surface; its sort is unchecked against measurements", "r²SCAN": 77.41, "HSE06": 77.33, "PBEsol": 77.34}, {"member": "Al(NMe2)3", "note": "2p3/2 of Al in C6H19AlN3, bonded to 3 N, and to Si of the surface; its sort is unchecked against measurements", "r²SCAN": 77.51, "HSE06": 77.46, "PBEsol": 77.41}], "agreement": {"margin": 0.1, "all methods": {"on_each_member's_sign": {"agree": 3, "disagree": 0}, "on_each_pair's_order": {"agree": 1, "disagree": 0, "too_close_to_tell": 2}}, "HSE06 against r²SCAN": {"on_each_member's_sign": {"agree": 3, "disagree": 0}, "on_each_pair's_order": {"agree": 1, "disagree": 0, "too_close_to_tell": 2}, "mean_difference": -0.0533, "mean_absolute_difference_as_percent_of_the_mean_size": 0.1, "mean_absolute_difference_in_changes_between_members_as_percent_of_their_mean_size": 27.8}, "PBEsol against r²SCAN": {"on_each_member's_sign": {"agree": 3, "disagree": 0}, "on_each_pair's_order": {"agree": 1, "disagree": 0, "too_close_to_tell": 2}, "mean_difference": -0.0733, "mean_absolute_difference_as_percent_of_the_mean_size": 0.1, "mean_absolute_difference_in_changes_between_members_as_percent_of_their_mean_size": 27.8}}}, {"quantity": "shift of the named atom's line from the free molecule's, in eV", "methods_and_checks": ["Plane-wave PAW DFT in VASP 6.6.1, as the difference of total energies with and without a core hole, corrected on a surface for the hole's periodic images. Each functional takes the same structure, which r²SCAN+rVV10 in our DFT code relaxed, mostly from a learned potential's proposal. Each element's binding energies are tied to one measured line, so the functionals' agreement on their size shows little, and it's their changes between members that test them. The runs have a frozen core, and on our test molecules r²SCAN's 2p shifts of Al, Si, P and S were on average 6 to 7% larger than all-electron PySCF's, by up to 0.6 eV, and some metals' were off by as large a share or more. A small shift whose initial- and final-state parts nearly cancel can be off by a larger one. A member with unlike atoms of an element gives the sort that its note names. Unless the quantity names an element, that atom can be of another element from one member to the next, as the one that binds comes first. Outside metals each face has its own zero, its vacuum level, so a change of binding energy between faces includes that of their potentials, and spectra wouldn't show it as it stands. Members can differ in their site and coverage, and their own records have the known errors."], "members": [{"member": "AlHMe2", "note": "2p3/2 of Al in C2H7Al, bonded to H and 2 C, and to Si of the surface; counted from free AlHMe2's Al bonded to H and 2 C; its sort is unchecked against measurements", "r²SCAN": -2.22, "HSE06": -2.2, "PBEsol": -2.24}, {"member": "AlMe2(OiPr)", "note": "2p3/2 of Al in C5H13AlO, bonded to O and 2 C, and to Si of the surface; counted from free AlMe2(OiPr)'s Al bonded to O and 2 C; its sort is unchecked against measurements", "r²SCAN": -2.03, "HSE06": -2.09, "PBEsol": -2.03}, {"member": "Al(NMe2)3", "note": "2p3/2 of Al in C6H19AlN3, bonded to 3 N, and to Si of the surface; counted from free Al(NMe2)3's Al bonded to 3 N; its sort is unchecked against measurements", "r²SCAN": -1.16, "HSE06": -1.22, "PBEsol": -1.15}], "agreement": {"margin": 0.1, "all methods": {"on_each_member's_sign": {"agree": 3, "disagree": 0}, "on_each_pair's_order": {"agree": 3, "disagree": 0}}, "HSE06 against r²SCAN": {"on_each_member's_sign": {"agree": 3, "disagree": 0}, "on_each_pair's_order": {"agree": 3, "disagree": 0}, "mean_difference": -0.0333, "mean_absolute_difference_as_percent_of_the_mean_size": 2.6, "mean_absolute_difference_in_changes_between_members_as_percent_of_their_mean_size": 7.5}, "PBEsol against r²SCAN": {"on_each_member's_sign": {"agree": 3, "disagree": 0}, "on_each_pair's_order": {"agree": 3, "disagree": 0}, "mean_difference": -0.00333, "mean_absolute_difference_as_percent_of_the_mean_size": 0.6, "mean_absolute_difference_in_changes_between_members_as_percent_of_their_mean_size": 2.8}}}, {"quantity": "C 1s binding energy from the clean face's vacuum level, in eV", "methods_and_checks": ["Plane-wave PAW DFT in VASP 6.6.1, as the difference of total energies with and without a core hole, corrected on a surface for the hole's periodic images. Each functional takes the same structure, which r²SCAN+rVV10 in our DFT code relaxed, mostly from a learned potential's proposal. Each element's binding energies are tied to one measured line, so the functionals' agreement on their size shows little, and it's their changes between members that test them. The runs have a frozen core, and on our test molecules r²SCAN's 2p shifts of Al, Si, P and S were on average 6 to 7% larger than all-electron PySCF's, by up to 0.6 eV, and some metals' were off by as large a share or more. A small shift whose initial- and final-state parts nearly cancel can be off by a larger one. A member with unlike atoms of an element gives the sort that its note names. Unless the quantity names an element, that atom can be of another element from one member to the next, as the one that binds comes first. Outside metals each face has its own zero, its vacuum level, so a change of binding energy between faces includes that of their potentials, and spectra wouldn't show it as it stands. Members can differ in their site and coverage, and their own records have the known errors."], "members": [{"member": "AlHMe2", "note": "1s of C in C2H7Al, bonded to 3 H and Al; its sort is unchecked against measurements", "r²SCAN": 288.01, "HSE06": 288.03, "PBEsol": 288.09}, {"member": "AlMe2(OiPr)", "note": "1s of C in C5H13AlO, bonded to H, O and 2 C; its own record has a doubt; its sort is unchecked against measurements. Its energy was slow to settle, probably as electrons drifted into a level that the hole pulls down, so every functional's value may include some or all of that transfer.", "HSE06": 291.9, "PBEsol": 291.74}, {"member": "Al(NMe2)3", "note": "1s of C in C6H19AlN3, bonded to 3 H and N; the mean of 4 at 290.19 and 2 at 290.95 in r²SCAN; its sort is unchecked against measurements", "r²SCAN": 290.44, "HSE06": 290.44, "PBEsol": 290.38}]}, {"quantity": "shift from the substrate's own line, of a surface atom that the species has changed, in eV", "methods_and_checks": ["Plane-wave PAW DFT in VASP 6.6.1, as the difference of total energies with and without a core hole, corrected on a surface for the hole's periodic images. Each functional takes the same structure, which r²SCAN+rVV10 in our DFT code relaxed, mostly from a learned potential's proposal. Each element's binding energies are tied to one measured line, so the functionals' agreement on their size shows little, and it's their changes between members that test them. The runs have a frozen core, and on our test molecules r²SCAN's 2p shifts of Al, Si, P and S were on average 6 to 7% larger than all-electron PySCF's, by up to 0.6 eV, and some metals' were off by as large a share or more. A small shift whose initial- and final-state parts nearly cancel can be off by a larger one. A member with unlike atoms of an element gives the sort that its note names. Unless the quantity names an element, that atom can be of another element from one member to the next, as the one that binds comes first. Outside metals each face has its own zero, its vacuum level, so a change of binding energy between faces includes that of their potentials, and spectra wouldn't show it as it stands. Members can differ in their site and coverage, and their own records have the known errors."], "members": [{"member": "AlHMe2", "note": "2p3/2 of surface Si bonded to H and 2 Si, and to Al of the species; its sort is unchecked against measurements", "r²SCAN": -0.23, "HSE06": -0.23, "PBEsol": -0.24}, {"member": "AlMe2(OiPr)", "note": "2p3/2 of surface Si bonded to H and 2 Si, and to O of the species; its sort is unchecked against measurements", "r²SCAN": 1.44, "HSE06": 1.45, "PBEsol": 1.26}, {"member": "Al(NMe2)3", "note": "2p3/2 of surface Si bonded to 3 Si, and to Al of the species; its sort is unchecked against measurements", "r²SCAN": -0.34, "HSE06": -0.31, "PBEsol": -0.3}], "agreement": {"margin": 0.1, "all methods": {"on_each_member's_sign": {"agree": 3, "disagree": 0}, "on_each_pair's_order": {"agree": 2, "disagree": 0, "too_close_to_tell": 1}}, "HSE06 against r²SCAN": {"on_each_member's_sign": {"agree": 3, "disagree": 0}, "on_each_pair's_order": {"agree": 2, "disagree": 0, "too_close_to_tell": 1}, "mean_difference": 0.0133, "mean_absolute_difference_as_percent_of_the_mean_size": 2.0, "mean_absolute_difference_in_changes_between_members_as_percent_of_their_mean_size": 1.7}, "PBEsol against r²SCAN": {"on_each_member's_sign": {"agree": 3, "disagree": 0}, "on_each_pair's_order": {"agree": 2, "disagree": 0, "too_close_to_tell": 1}, "mean_difference": -0.05, "mean_absolute_difference_as_percent_of_the_mean_size": 11.4, "mean_absolute_difference_in_changes_between_members_as_percent_of_their_mean_size": 12.4}}}]}